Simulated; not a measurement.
{"formula": "Ca3C3Se", "space_group": "P3m1", "property": "refractive index and optical absorption", "method": {"name": "r²SCAN by independent particles, moved to HSE06's gap, without excitons, local fields, phonons or spin–orbit coupling", "program": "dft", "known_error": "In our tests on 54 crystals with direct gaps over 1.2 eV, it missed the refractive index measured below the gap by 3% on average, while Abbe numbers were about a quarter too high, and absorption near the edge was often only half the measured."}, "notes": ["Local fields, which are strong in a molecule or a molecular ion, would lower the index most along its bonds, and can halve the birefringence.", "The onsets share the error of HSE06's gap. In our tests on 150 semiconductors to which it gave 1 to 4 eV, HSE06 missed the measured gap by 0.3 eV on average, and was up to about 1 eV too narrow in ionic ones.", "The remaining notes are on the crystal's structure and ground state.", "The gap in r²SCAN is typically 20 to 30% too narrow, by our tests."], "caution": "The crystal's structure or ground state is in some doubt; see the notes after the results.", "structure": {"cell": {"a": 4.184, "c": 9.563}, "sites": [["Ca", "1a", 0, 0, 0], ["Ca", "1b", "1/3", "2/3", 0.3225], ["Ca", "1c", "2/3", "1/3", 0.6434], ["C", "1a", 0, 0, 0.2444], ["C", "1a", 0, 0, 0.3839], ["C", "1a", 0, 0, 0.5218], ["Se", "1b", "1/3", "2/3", 0.8465]], "relaxed_in": "r²SCAN", "starting_structure": "a calculated one from the Open Quantum Materials Database"}, "values": {"refractive_index_at_long_wavelengths": 2.33, "electronic_permittivity": 5.42, "refractive_index_at_589_nm": 2.66, "refractive_index_at_589_nm_by_polarisation": {"across c": 2.35, "along c": 3.2}, "birefringence_at_long_wavelengths": 0.584, "birefringence_at_589_nm": 0.853, "abbe_number": null, "onset_of_direct_absorption_at_1_per_μm_eV": 2.31, "onset_above_band_gap_eV": 0.24, "onset_of_direct_absorption_at_10_per_μm_eV": 2.71, "direct_absorption_at_589_nm_per_μm": 0, "efficiency_of_an_ideal_solar_cell_0.5_μm_thick_by_direct_absorption_percent": 14.2}, "ground_state": {"method": "r²SCAN", "program": "dft", "energy_above_hull_meV_per_atom": 133, "magnetic_order": "none"}, "notes_on_the_results": {"notes": ["Every transition is moved up by 0.48 eV, which makes the least direct gap 2.31 eV, as in HSE06. The band gap in HSE06 is 2.07 eV, and without phonons nothing is absorbed between the two.", "The transition across r²SCAN's least direct gap, at M, is weak: its Kane energy 2|p|²/m is 0.11 eV, as a mean over polarisations (0.16 across c and 0.00 along c). The first transition at that point whose mean Kane energy is 1 eV or more lies 0.74 eV higher.", "Some polarisation reaches 1 per μm at 2.31 eV, and at 2.41 eV all of them do, a spread of 0.10 eV. By axis, it is first reached at 2.31 eV across c and 2.41 eV along c.", "Up to 9 eV, the mean ε₂, smoothed by 0.1 eV, has 5 peaks, of which the lowest in energy and the most prominent are 6.4 at 3.2 eV, 4.9 at 4.4 eV, 5.0 at 5.5 eV and 5.2 at 7.2 eV.", "The mean index rises by 0.3008 from 656 to 486 nm, for an Abbe number of 5.5, which doesn't count, since the crystal absorbs at or near those wavelengths.", "Sunlight (AM1.5G) offers 13.0 mA/cm² above the band gap of 2.07 eV, of which a film 500 nm thick on a mirror, with no reflection at its front, absorbs 8.7 by direct transitions. With only the radiative loss of a perfect absorber with that gap, a film's efficiency would be 14.2%.", "The remaining notes are on the crystal's structure and ground state.", "The crystal's relaxation began in space group Cm with 7 atoms in the primitive cell, and ended within 0.03 Å of the higher symmetry of space group P3m1.", "Another structure of this formula, one from OQMD in space group P-6m2, lies 39 meV per atom below the crystal."]}, "run_times": {"this_property": ["HSE06 single point (7 atoms, 72 k-points): 10 s on 16 vCPUs (AMD EPYC).", "r²SCAN single point with independent-particle optics (7 atoms, 120 k-points, 60-point k-mesh for the optics, 73 bands, k·p interpolation between the k-points): 35 s on 4 vCPUs (AMD EPYC).", "r²SCAN single point with independent-particle optics (7 atoms, 120 k-points, 1 k-point for the optics, 27 empty bands): 15 s on 4 vCPUs (AMD EPYC).", "Together these used 6.0 vCPU-minutes."]}}